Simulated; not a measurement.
{"material": "amorphous Ti₃₀Nb₂₆Ta₂₄Hf₂₀ oxide", "nominal_atomic_percent": {"Hf": 6.15, "Nb": 8.0, "O": 69.23, "Ta": 7.38, "Ti": 9.23}, "how_its_cells_were_made": "The learned potential PET-MAD-S 1.6 cooled 6 melts of about 101 atoms (starting temperature 3000 to 4100 K) at 67 to 91 K/ps, with its pressure corrected to DFT's, to 45% of their starting temperature, and then to 300 K in a few ps. VASP, in r²SCAN+rVV10 without spin, then relaxed each glass's atoms and volume at 0 K. Springs kept the hot anions from pairing. So fast a quench leaves more disorder than a real glass has, and the composition may really crystallise or unmix.", "cell": "Number 3 of 6. One cell's values scatter about the glass's.", "atoms_in_the_cell": {"Hf": 7, "Nb": 7, "O": 69, "Ta": 7, "Ti": 10}, "structure": {"method": "A learned potential's quench, last relaxed in r²SCAN+rVV10 by our DFT code.", "cubic_cell_side_angstrom": 10.914, "positions_angstrom": {"Hf": [[9.75, 1.88, 5.27], [0.0, 4.72, 4.13], [5.44, 9.36, 8.43], [9.08, 7.29, 4.79], [7.99, 7.34, 8.53], [0.89, 9.49, 1.69], [0.71, 3.72, 0.58]], "Nb": [[5.2, 10.56, 4.81], [2.11, 1.6, 4.94], [1.72, 3.41, 8.23], [9.16, 10.16, 7.81], [3.79, 4.41, 10.5], [6.09, 0.38, 0.47], [6.09, 6.23, 6.19]], "O": [[4.9, 7.96, 1.33], [0.46, 0.62, 5.48], [7.54, 9.46, 8.56], [8.83, 0.41, 6.47], [1.86, 8.0, 6.71], [9.6, 6.08, 3.07], [1.14, 7.04, 8.9], [7.43, 5.57, 7.38], [0.66, 2.22, 9.86], [2.59, 2.88, 0.86], [7.41, 9.52, 1.22], [5.25, 1.61, 5.9], [3.94, 5.79, 3.62], [0.61, 3.04, 5.15], [1.81, 1.69, 3.1], [10.8, 3.46, 7.67], [9.18, 0.94, 3.62], [3.2, 3.37, 4.92], [5.38, 4.51, 5.43], [5.63, 4.11, 10.67], [3.23, 5.52, 1.01], [5.9, 3.02, 8.08], [8.86, 8.15, 6.75], [3.89, 5.75, 9.22], [4.73, 0.39, 8.45], [9.96, 10.51, 1.44], [0.06, 9.7, 7.2], [6.28, 7.38, 9.71], [5.65, 9.75, 10.44], [3.73, 8.4, 8.67], [5.06, 10.79, 2.12], [2.7, 10.5, 1.82], [9.79, 5.48, 5.7], [1.04, 10.61, 10.85], [7.16, 6.58, 1.77], [4.58, 3.0, 2.58], [2.71, 10.64, 5.44], [4.09, 6.51, 6.4], [9.87, 8.44, 9.01], [6.89, 10.5, 4.05], [8.12, 4.07, 1.41], [1.68, 5.84, 4.53], [4.4, 9.01, 4.04], [8.59, 7.03, 10.67], [7.04, 1.47, 10.12], [9.5, 0.4, 9.28], [0.25, 7.88, 0.65], [1.06, 4.74, 2.35], [6.18, 7.72, 7.3], [0.74, 9.7, 3.67], [10.33, 5.32, 0.24], [6.95, 2.72, 3.74], [9.8, 6.17, 8.25], [9.51, 3.35, 3.71], [2.25, 4.91, 7.19], [2.54, 2.05, 7.05], [8.97, 8.77, 3.47], [4.57, 1.44, 0.29], [10.88, 7.95, 5.37], [1.69, 4.51, 9.86], [5.48, 9.92, 6.44], [2.37, 7.95, 2.3], [8.45, 3.88, 9.13], [3.51, 2.98, 9.09], [7.55, 1.06, 1.69], [7.06, 6.84, 4.8], [10.2, 2.32, 1.13], [8.53, 3.12, 6.28], [4.04, 1.16, 3.96]], "Ta": [[9.18, 4.41, 7.44], [5.22, 2.89, 4.4], [6.6, 7.9, 0.57], [10.57, 0.87, 10.74], [8.41, 10.36, 2.73], [3.5, 1.52, 1.95], [2.85, 6.94, 7.99]], "Ti": [[8.36, 2.61, 2.48], [8.77, 5.76, 1.4], [3.23, 5.21, 5.25], [10.55, 7.0, 10.19], [2.51, 6.1, 2.59], [6.82, 3.18, 9.58], [1.09, 9.67, 5.42], [4.46, 1.9, 7.7], [10.9, 7.78, 7.33], [3.94, 9.14, 2.32]]}}, "density": {"method": "The volume that VASP's r²SCAN+rVV10 gave after the learned potential's quench.", "known_error": "It was 4% from the measured density (root mean square) in 45 oxide glasses and dense films.", "g_per_cm3": 6.07}, "thermal_conductivity": {"method": "Calculated by the harmonic theory of Allen and Feldman, in r²SCAN+rVV10 without spin, by our plane-wave PAW DFT code. That relaxed the cell's atoms again at its volume, to 0.003 eV/Å, and found its force constants by perturbation theory, at 500 eV and Γ. They were interpolated to 4×4×4 wavevectors, with the long-ranged forces of the Born charges. A mode's diffusivity sums its couplings to the others by the heat flux, and we gave that sum's delta function a Gaussian's standard deviation of 1.1 meV, which is four spacings of the lower half of the modes. The modes have Bose–Einstein statistics, and the structure is frozen at every temperature. Anharmonicity, the long free paths of sound waves, any electrons' heat and a film's interfaces are left out.", "known_error": "It usually reads low, and it failed its check on films. For about 55 bulk oxide glasses at room temperature, it gave a median 0.8 of the measured value, and 0.65 to 1.1 for eight in ten. About a quarter of those were measured as diffusivities, which we multiplied by our own heat capacities. For 19 oxide and nitride films the median was 0.8 too, but that range was 0.5 to 1.6, and it predicted the changes between one laboratory's films no better than assuming none. In–Zn and In–Ga–Zn oxides read 0.45 to 0.75, and no oxide of Hf or Zr could be checked. Other temperatures are nearly unchecked, and the cold values can be much lower still, as Si₃N₄'s was at 100 K.", "at_300_k_w_per_m_k": 0.808, "along_x_y_and_z_at_300_k_w_per_m_k": [0.786, 0.775, 0.863], "by_temperature_w_per_m_k": {"100 K": 0.38, "150 K": 0.538, "200 K": 0.656, "250 K": 0.743, "300 K": 0.808, "400 K": 0.892, "500 K": 0.941, "600 K": 0.971}}, "dielectric_response": {"method": "Perturbation theory in r²SCAN+rVV10 by our DFT code, on a shifted 2×2×2 mesh, with the ions' part from the harmonic modes at Γ. One soft mode can dominate that part in a cell.", "known_error": "These weren't themselves checked against measurements. In 356 oxide cells both constants were a median 2% above those of a method in VASP, whose static constant erred by about 25% against measured oxides. That one was 1.6 to 1.8 times too high for five of nine films with much La or Zr, and only 0.4 to 0.6 of the four highest measured constants, those of Nb₂O₅, SrTa₂O₆, LaLuO₃ and a bismuth borate.", "electronic_dielectric_constant": 4.66, "static_dielectric_constant": 21.6, "mean_born_charges_e": {"Hf": 5.54, "Nb": 6.03, "O": -2.53, "Ta": 6.39, "Ti": 4.91}}, "run_times": ["r²SCAN+rVV10 relaxation, perturbation theory with a field and Allen–Feldman sums in our DFT code (100 atoms): 642 s on 16 vCPUs (AMD EPYC)."]}